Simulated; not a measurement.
{"pair": "Cl–Re", "atomic_numbers": [17, 75], "series": ["Short-range repulsion between Cl and another atom", "Short-range repulsion between Re and another atom"], "about": "The energy of two neutral atoms as they're pushed together, over that of the separate atoms in the same method. It sets how an ion scatters and slows in plasma etching, sputtering and implantation. Each value is that of the lowest electronic state found with the nuclei at rest. A real collision can be too fast to stay in that state, and can eject electrons, and in a solid the neighbours change the last few eV.", "method": "All-electron calculations in PySCF, spin-unrestricted, with scalar relativity (spin-free X2C), Gaussian nuclei, density fitting and no spin–orbit coupling. The basis is Dyall's uncontracted all-electron triple-zeta one, to which we added even-tempered diffuse functions, and d and f functions in its gaps. It has no counterpoise correction. Of the functionals, r²SCAN is the main one, and only ωB97M-V has a term for dispersion.", "search": "At each distance r²SCAN searched the spins and the numbers of filled σ, π, δ and φ orbitals, in the like double-zeta basis, with real orbitals and the symmetry C2v. It moved one electron at a time, tried the neighbouring distances' configurations and orbitals, and tried opposite spins on the two atoms. The other methods ranked up to twelve of its configurations within 2 eV of its lowest, in that basis. Its own lowest few and each of theirs were then run in the triple-zeta basis, where each method gives its lowest. They all start from r²SCAN's orbitals, so they can miss a state that it puts higher or lacks, as where Hartree–Fock would part the two spins further, or slide into another of the same symmetry. No solution's stability was tested, so one may be a saddle point, and too high. For each free atom, up to eight within 2 eV were run in every method. A d-block atom was also run from every high-spin filling of its s and d orbitals, and of their hybrids. Under about 100 eV, Hartree–Fock then made a like search of its own for the pair, and gives the lower of its two results. MP2 and CCSD(T) weren't run on that search's states.", "correlated_methods": "CCSD(T) is unrestricted MP2 in the triple-zeta basis, plus the difference between CCSD(T) and MP2 in the double-zeta one, without its highest empty orbitals. For the pair it's the lowest over the configurations that are lowest in r²SCAN, ωB97M-V or MP2. A run with an amplitude over 0.6 has broken down, and isn't counted, for the pair or for an atom. CCSD(T) also needs the same Hartree–Fock determinant in both bases. So under 100 eV it isn't given where a jump in the difference between their MP2 correlation energies suggests otherwise, as at about 0.2% of points. MP2 and CCSD(T) correlate the outer 36 of the 92 electrons, and are given only at distances where a gap still lies between those and the rest. In MP2 tests of four heavy pairs that freeze shallow shells, that raised the repulsion by up to 4% at 20 to 110 eV, and by up to 16% at a few eV.", "formulas": "ZBL, Kr–C and Molière aren't calculations of this pair. They're the general screened Coulomb formulas that simulators of sputtering and implantation use, with the last two on Firsov's screening length, as in SDTrimSP's manual (Mutzke et al., report IPP 2019-02).", "numerical_checks": "A sample of 89 pairs was searched again, about twice as widely. Atoms with open d shells are the hardest to search, and there is one such atom in 39 of those pairs, and two in 14. Of the sample's 1845 distances, the second search was over 0.05 eV lower at 5 (at worst by 0.08 eV, for Mg–La at 2.2 Å, or 4% of its energy of 2.11 eV), and the first at 4 (at worst by 0.12 eV, for Br–Zr at 2 Å, or 7.1% of its energy of -1.67 eV). At 24 test geometries of 12 pairs, a much finer grid, exact integrals on the same density, and dropping fewer nearly dependent functions each moved r²SCAN's repulsion by at most 0.004 eV, and at most 0.7%.", "lab_check": "This sort of pair hasn't been checked against measurements, which we have only for pairs of noble gases. Pairs of noble gases missed our check against 26 curves of 14 pairs, which were fitted to the scattering of fast beams between 1954 and 1974, and mostly come from one review (Leonas, Sov. Phys. Usp. 15, 266 (1973)). At the middles of those curves, from 0.4 to 78 eV, r²SCAN's closest approach is off by a mean 5.4% (the mark was 5%, the signed mean is +3.7% and the worst 13%), CCSD(T)'s by 5.4% and the ZBL formula's by 9.7%. In its changes between pairs, of a mean 0.61 Å, r²SCAN is off by 21% (the mark was a third), with the right sign in 219 of the 222 over 0.1 Å.", "doubts": ["All the methods lack spin–orbit coupling, which is strong in Re. In rough tests of six pairs with W, Pt, Pb or Bi (smeared r²SCAN without spin, in the double-zeta basis), it raised the repulsion by 8 to 48% at 2 to 5 eV, and moved it by up to 5% near 35 eV, and by at most 0.6% over 200 eV. So the last few eV are probably too low, and the free atom's spin needn't be the real one's.", "Some of these results are doubtful; see the notes after them."], "free_atoms_in_r²SCAN": {"Cl": {"spin": 1, "highest_filled_level_eV": -8.44}, "Re": {"spin": 5, "highest_filled_level_eV": -4.91}}, "energies_eV": [{"distance_Å": 0.3, "r²SCAN": 7429.0, "LDA": 7413.3, "PBE0": 7426.2, "ωB97M-V": 7429.9, "Hartree–Fock": 7435.5, "ZBL": 8083.5, "Kr–C": 7560.6, "Molière": 7997.8}, {"distance_Å": 0.35, "r²SCAN": 4969.6, "LDA": 4956.2, "PBE0": 4967.4, "ωB97M-V": 4970.8, "Hartree–Fock": 4975.5, "ZBL": 5434.5, "Kr–C": 5069.5, "Molière": 5606.3}, {"distance_Å": 0.4, "r²SCAN": 3436.7, "LDA": 3424.8, "PBE0": 3434.8, "ωB97M-V": 3437.8, "Hartree–Fock": 3442.5, "MP2": 3439.9, "CCSD(T)": 3440.8, "ZBL": 3780.3, "Kr–C": 3509.2, "Molière": 4053.4}, {"distance_Å": 0.45, "r²SCAN": 2420.2, "LDA": 2410.2, "PBE0": 2418.8, "ωB97M-V": 2421.2, "Hartree–Fock": 2425.0, "MP2": 2421.0, "CCSD(T)": 2422.4, "ZBL": 2702.5, "Kr–C": 2492.4, "Molière": 2996.0}, {"distance_Å": 0.5, "r²SCAN": 1737.3, "LDA": 1728.8, "PBE0": 1736.4, "ωB97M-V": 1738.2, "Hartree–Fock": 1741.7, "MP2": 1736.7, "CCSD(T)": 1738.2, "ZBL": 1975.6, "Kr–C": 1808.4, "Molière": 2250.7}, {"distance_Å": 0.6, "r²SCAN": 957.2, "LDA": 950.7, "PBE0": 957.0, "ωB97M-V": 958.3, "Hartree–Fock": 962.4, "MP2": 956.2, "CCSD(T)": 958.0, "ZBL": 1112.2, "Kr–C": 1002.2, "Molière": 1314.6}, {"distance_Å": 0.7, "r²SCAN": 565.6, "LDA": 560.0, "PBE0": 565.7, "ωB97M-V": 566.7, "Hartree–Fock": 571.3, "MP2": 565.0, "CCSD(T)": 566.8, "ZBL": 659.8, "Kr–C": 585.4, "Molière": 792.5}, {"distance_Å": 0.8, "r²SCAN": 343.3, "LDA": 338.6, "PBE0": 343.6, "ωB97M-V": 344.6, "Hartree–Fock": 350.3, "MP2": 342.8, "CCSD(T)": 344.8, "ZBL": 407.0, "Kr–C": 355.5, "Molière": 488.3}, {"distance_Å": 0.9, "r²SCAN": 210.4, "LDA": 206.4, "PBE0": 210.8, "ωB97M-V": 211.7, "Hartree–Fock": 217.3, "MP2": 209.6, "CCSD(T)": 211.7, "ZBL": 258.8, "Kr–C": 222.2, "Molière": 305.8}, {"distance_Å": 1.0, "r²SCAN": 131.4, "LDA": 127.9, "PBE0": 131.8, "ωB97M-V": 132.7, "Hartree–Fock": 137.8, "MP2": 130.4, "CCSD(T)": 132.6, "ZBL": 168.7, "Kr–C": 141.9, "Molière": 193.9}, {"distance_Å": 1.1, "r²SCAN": 82.8, "LDA": 79.48, "PBE0": 83.14, "ωB97M-V": 83.92, "Hartree–Fock": 89.59, "MP2": 81.58, "CCSD(T)": 83.57, "ZBL": 112.4, "Kr–C": 92.11, "Molière": 124.2}, {"distance_Å": 1.2, "r²SCAN": 51.9, "LDA": 48.9, "PBE0": 52.18, "ωB97M-V": 52.89, "Hartree–Fock": 58.29, "MP2": 50.77, "CCSD(T)": 52.56, "ZBL": 76.32, "Kr–C": 60.54, "Molière": 80.22}, {"distance_Å": 1.3, "r²SCAN": 32.39, "LDA": 29.65, "PBE0": 32.64, "ωB97M-V": 33.27, "Hartree–Fock": 38.14, "MP2": 31.39, "CCSD(T)": 32.96, "ZBL": 52.74, "Kr–C": 40.18, "Molière": 52.18}, {"distance_Å": 1.4, "r²SCAN": 19.64, "LDA": 17.35, "PBE0": 19.99, "ωB97M-V": 20.59, "Hartree–Fock": 24.47, "MP2": 19.03, "CCSD(T)": 20.37, "ZBL": 37.02, "Kr–C": 26.88, "Molière": 34.14}, {"distance_Å": 1.5, "r²SCAN": 11.19, "LDA": 9.313, "PBE0": 11.37, "ωB97M-V": 11.9, "Hartree–Fock": 15.3, "MP2": 11.08, "CCSD(T)": 11.99, "ZBL": 26.37, "Kr–C": 18.09, "Molière": 22.45}, {"distance_Å": 1.6, "r²SCAN": 5.37, "LDA": 3.725, "PBE0": 5.555, "ωB97M-V": 6.012, "Hartree–Fock": 9.122, "MP2": 5.361, "CCSD(T)": 6.111, "ZBL": 19.04, "Kr–C": 12.24, "Molière": 14.83}, {"distance_Å": 1.8, "r²SCAN": -0.761, "LDA": -2.056, "PBE0": -0.58, "ωB97M-V": -0.275, "Hartree–Fock": 2.289, "MP2": -0.611, "CCSD(T)": -0.136, "ZBL": 10.28, "Kr–C": 5.678, "Molière": 6.546}, {"distance_Å": 2.0, "r²SCAN": -2.944, "LDA": -3.977, "PBE0": -2.77, "ωB97M-V": -2.593, "Hartree–Fock": -1.134, "MP2": -2.435, "CCSD(T)": -2.382, "ZBL": 5.771, "Kr–C": 2.669, "Molière": 2.925}], "closest_approach": {"about": "The turning point of a head-on collision with that energy in the centre-of-mass frame, by interpolating each method's energies.", "values": [{"energy_eV": 1, "distance_Å": {"r²SCAN": 1.719, "LDA": 1.671, "PBE0": 1.726, "ωB97M-V": 1.74, "Hartree–Fock": 1.856, "MP2": 1.72, "CCSD(T)": 1.745, "ZBL": 2.674, "Kr–C": 2.264, "Molière": 2.27}, "formulas'_errors_in_%_of_r²SCAN's_distance": {"ZBL": 55.5, "Kr–C": 31.7, "Molière": 32.1}, "of_the_methods_but_Hartree–Fock": {"spread_in_%_of_r²SCAN's_distance": 4.3, "against_ZBL": "all stop the atoms closer together"}}, {"energy_eV": 3, "distance_Å": {"r²SCAN": 1.657, "LDA": 1.617, "PBE0": 1.662, "ωB97M-V": 1.673, "Hartree–Fock": 1.772, "MP2": 1.657, "CCSD(T)": 1.676, "ZBL": 2.241, "Kr–C": 1.969, "Molière": 1.994}, "formulas'_errors_in_%_of_r²SCAN's_distance": {"ZBL": 35.3, "Kr–C": 18.8, "Molière": 20.3}, "of_the_methods_but_Hartree–Fock": {"spread_in_%_of_r²SCAN's_distance": 3.6, "against_ZBL": "all stop the atoms closer together"}}, {"energy_eV": 10, "distance_Å": {"r²SCAN": 1.518, "LDA": 1.49, "PBE0": 1.52, "ωB97M-V": 1.528, "Hartree–Fock": 1.583, "MP2": 1.516, "CCSD(T)": 1.53, "ZBL": 1.809, "Kr–C": 1.652, "Molière": 1.696}, "formulas'_errors_in_%_of_r²SCAN's_distance": {"ZBL": 19.2, "Kr–C": 8.9, "Molière": 11.8}, "of_the_methods_but_Hartree–Fock": {"spread_in_%_of_r²SCAN's_distance": 2.6, "against_ZBL": "all stop the atoms closer together"}}, {"energy_eV": 30, "distance_Å": {"r²SCAN": 1.316, "LDA": 1.298, "PBE0": 1.318, "ωB97M-V": 1.322, "Hartree–Fock": 1.355, "MP2": 1.309, "CCSD(T)": 1.32, "ZBL": 1.462, "Kr–C": 1.372, "Molière": 1.431}, "formulas'_errors_in_%_of_r²SCAN's_distance": {"ZBL": 11.1, "Kr–C": 4.3, "Molière": 8.7}, "of_the_methods_but_Hartree–Fock": {"spread_in_%_of_r²SCAN's_distance": 1.9, "against_ZBL": "all stop the atoms closer together"}}, {"energy_eV": 100, "distance_Å": {"r²SCAN": 1.059, "LDA": 1.052, "PBE0": 1.06, "ωB97M-V": 1.062, "Hartree–Fock": 1.074, "MP2": 1.057, "CCSD(T)": 1.061, "ZBL": 1.13, "Kr–C": 1.081, "Molière": 1.149}, "formulas'_errors_in_%_of_r²SCAN's_distance": {"ZBL": 6.7, "Kr–C": 2.0, "Molière": 8.5}, "of_the_methods_but_Hartree–Fock": {"spread_in_%_of_r²SCAN's_distance": 0.9, "against_ZBL": "all stop the atoms closer together"}}, {"energy_eV": 300, "distance_Å": {"r²SCAN": 0.827, "LDA": 0.824, "PBE0": 0.828, "ωB97M-V": 0.828, "Hartree–Fock": 0.832, "MP2": 0.827, "CCSD(T)": 0.828, "ZBL": 0.867, "Kr–C": 0.836, "Molière": 0.904}, "formulas'_errors_in_%_of_r²SCAN's_distance": {"ZBL": 4.8, "Kr–C": 1.0, "Molière": 9.3}, "of_the_methods_but_Hartree–Fock": {"spread_in_%_of_r²SCAN's_distance": 0.5, "against_ZBL": "all stop the atoms closer together"}}, {"energy_eV": 1000, "distance_Å": {"r²SCAN": 0.592, "LDA": 0.591, "PBE0": 0.592, "ωB97M-V": 0.592, "Hartree–Fock": 0.593, "MP2": 0.592, "CCSD(T)": 0.592, "ZBL": 0.62, "Kr–C": 0.6, "Molière": 0.653}, "formulas'_errors_in_%_of_r²SCAN's_distance": {"ZBL": 4.6, "Kr–C": 1.4, "Molière": 10.3}, "of_the_methods_but_Hartree–Fock": {"spread_in_%_of_r²SCAN's_distance": 0.2, "against_ZBL": "all stop the atoms closer together"}}, {"energy_eV": 3000, "distance_Å": {"r²SCAN": 0.4191, "LDA": 0.4185, "PBE0": 0.419, "ωB97M-V": 0.4191, "Hartree–Fock": 0.4193, "MP2": 0.4191, "CCSD(T)": 0.4192, "ZBL": 0.4341, "Kr–C": 0.4225, "Molière": 0.4498}, "formulas'_errors_in_%_of_r²SCAN's_distance": {"ZBL": 3.6, "Kr–C": 0.8, "Molière": 7.3}, "of_the_methods_but_Hartree–Fock": {"spread_in_%_of_r²SCAN's_distance": 0.2, "against_ZBL": "all stop the atoms closer together"}}]}, "momentum_transfer_cross_section": {"about": "The classical scattering integral of 1 − cos θ over the impact area, at that energy in the centre-of-mass frame, by our own quadrature. A calculated curve counts only where it's positive, so the pair's attraction is left out. The nuclear stopping is the energy that the moving atom loses to one at rest, integrated over the impact area, and so is that area times half its loss in a head-on collision. It's for the elements' mean masses, and leaves out electronic stopping.", "values": [{"energy_eV": 100, "area_Å²": {"r²SCAN": 4.09, "LDA": 4.02, "PBE0": 4.1, "ωB97M-V": 4.11, "Hartree–Fock": 4.24, "MP2": 4.06, "CCSD(T)": 4.1, "ZBL": 4.68, "Kr–C": 4.25, "Molière": 4.74}, "formulas'_errors_in_%_of_r²SCAN's_area": {"ZBL": 14.5, "Kr–C": 4.0, "Molière": 16.0}, "nuclear_stopping": {"Cl on Re": {"energy_in_the_laboratory_eV": 119, "eV_Å²": {"r²SCAN": 131.0, "ZBL": 150.0}}, "Re on Cl": {"energy_in_the_laboratory_eV": 625, "eV_Å²": {"r²SCAN": 687.0, "ZBL": 787.0}}}}, {"energy_eV": 300, "area_Å²": {"r²SCAN": 2.57, "LDA": 2.55, "PBE0": 2.57, "ωB97M-V": 2.58, "Hartree–Fock": 2.61, "MP2": 2.56, "CCSD(T)": 2.57, "ZBL": 2.83, "Kr–C": 2.62, "Molière": 3.03}, "formulas'_errors_in_%_of_r²SCAN's_area": {"ZBL": 10.1, "Kr–C": 2.1, "Molière": 18.0}, "nuclear_stopping": {"Cl on Re": {"energy_in_the_laboratory_eV": 357, "eV_Å²": {"r²SCAN": 247.0, "ZBL": 271.0}}, "Re on Cl": {"energy_in_the_laboratory_eV": 1876, "eV_Å²": {"r²SCAN": 1290.0, "ZBL": 1420.0}}}}, {"energy_eV": 1000, "area_Å²": {"r²SCAN": 1.38, "LDA": 1.38, "PBE0": 1.38, "ωB97M-V": 1.38, "Hartree–Fock": 1.39, "MP2": 1.38, "CCSD(T)": 1.38, "ZBL": 1.5, "Kr–C": 1.41, "Molière": 1.67}, "formulas'_errors_in_%_of_r²SCAN's_area": {"ZBL": 8.7, "Kr–C": 1.8, "Molière": 20.7}, "nuclear_stopping": {"Cl on Re": {"energy_in_the_laboratory_eV": 1190, "eV_Å²": {"r²SCAN": 442.0, "ZBL": 481.0}}, "Re on Cl": {"energy_in_the_laboratory_eV": 6253, "eV_Å²": {"r²SCAN": 2320.0, "ZBL": 2520.0}}}}, {"energy_eV": 3000, "area_Å²": {"r²SCAN": 0.712, "LDA": 0.71, "PBE0": 0.712, "ωB97M-V": 0.712, "Hartree–Fock": 0.712, "MP2": 0.712, "CCSD(T)": 0.712, "ZBL": 0.77, "Kr–C": 0.727, "Molière": 0.848}, "formulas'_errors_in_%_of_r²SCAN's_area": {"ZBL": 8.2, "Kr–C": 2.2, "Molière": 19.1}, "nuclear_stopping": {"Cl on Re": {"energy_in_the_laboratory_eV": 3571, "eV_Å²": {"r²SCAN": 683.0, "ZBL": 739.0}}, "Re on Cl": {"energy_in_the_laboratory_eV": 18758, "eV_Å²": {"r²SCAN": 3590.0, "ZBL": 3880.0}}}}]}, "electronic_states": {"about": "In r²SCAN. The screening is the energy as a share of the bare nuclei's repulsion. The spin is the excess of electrons with one spin over those with the other, or 2S. Where S² is well over S(S + 1), the determinant mixes several spin states, and its spin needn't be the true ground state's. Other methods' spins are given where their lowest configuration's differs. A dipole is positive if the second atom's end is. The next configuration's energy is over the lowest's, and is given only where one that was run lies within 1 eV. It has to differ in its numbers of σ, π, δ or φ electrons, or of doubly filled orbitals.", "values": [{"distance_Å": 0.3, "screening": 0.121, "electrons": "33 σ, 39 π, 16 δ, 4 φ", "spin": 2, "S²": 2.01, "highest_filled_level_eV": -4.54, "dipole_D": -2.93, "next_configuration_eV": 0.86, "starts_tried": 14}, {"distance_Å": 0.35, "screening": 0.0947, "electrons": "33 σ, 39 π, 16 δ, 4 φ", "spin": 2, "S²": 2.01, "highest_filled_level_eV": -4.49, "dipole_D": -2.66, "next_configuration_eV": 0.49, "starts_tried": 16}, {"distance_Å": 0.4, "screening": 0.0749, "electrons": "34 σ, 38 π, 16 δ, 4 φ", "spin": 2, "S²": 2.02, "highest_filled_level_eV": -5.26, "dipole_D": -3.24, "starts_tried": 12}, {"distance_Å": 0.45, "screening": 0.0593, "electrons": "34 σ, 38 π, 16 δ, 4 φ", "spin": 2, "S²": 2.02, "highest_filled_level_eV": -5.22, "dipole_D": -2.94, "starts_tried": 11}, {"distance_Å": 0.5, "screening": 0.0473, "electrons": "34 σ, 38 π, 16 δ, 4 φ", "spin": 2, "S²": 2.02, "highest_filled_level_eV": -5.39, "dipole_D": -2.76, "starts_tried": 10}, {"distance_Å": 0.6, "screening": 0.0313, "electrons": "34 σ, 38 π, 16 δ, 4 φ", "spin": 2, "S²": 2.01, "highest_filled_level_eV": -5.07, "dipole_D": -2.15, "next_configuration_eV": 0.25, "starts_tried": 11}, {"distance_Å": 0.7, "screening": 0.0216, "electrons": "34 σ, 38 π, 16 δ, 4 φ", "spin": 2, "S²": 2.01, "highest_filled_level_eV": -5.11, "dipole_D": -0.97, "next_configuration_eV": 0.09, "starts_tried": 11}, {"distance_Å": 0.8, "screening": 0.015, "electrons": "34 σ, 38 π, 16 δ, 4 φ", "spin": 2, "S²": 2.01, "highest_filled_level_eV": -5.45, "dipole_D": 0.82, "starts_tried": 11}, {"distance_Å": 0.9, "screening": 0.0103, "electrons": "34 σ, 38 π, 16 δ, 4 φ", "spin": 2, "S²": 2.02, "highest_filled_level_eV": -4.9, "dipole_D": 1.94, "starts_tried": 15}, {"distance_Å": 1.0, "screening": 0.00716, "electrons": "35 σ, 37 π, 16 δ, 4 φ", "spin": 2, "S²": 2.01, "highest_filled_level_eV": -4.69, "dipole_D": -1.26, "next_configuration_eV": 0.15, "starts_tried": 20}, {"distance_Å": 1.1, "screening": 0.00496, "electrons": "36 σ, 36 π, 16 δ, 4 φ", "spin": 0, "S²": 0.0, "highest_filled_level_eV": -4.73, "dipole_D": -1.31, "spin_in_other_methods": {"Hartree–Fock": 2}, "next_configuration_eV": 0.56, "starts_tried": 13}, {"distance_Å": 1.2, "screening": 0.00339, "electrons": "36 σ, 36 π, 16 δ, 4 φ", "spin": 0, "S²": 0.0, "highest_filled_level_eV": -4.47, "dipole_D": -0.51, "next_configuration_eV": 0.74, "starts_tried": 17}, {"distance_Å": 1.3, "screening": 0.00229, "electrons": "36 σ, 36 π, 16 δ, 4 φ", "spin": 0, "S²": 0.0, "highest_filled_level_eV": -3.94, "dipole_D": -0.16, "spin_in_other_methods": {"Hartree–Fock": 2}, "next_configuration_eV": 0.2, "starts_tried": 19}, {"distance_Å": 1.4, "screening": 0.0015, "electrons": "36 σ, 37 π, 15 δ, 4 φ", "spin": 2, "S²": 2.01, "highest_filled_level_eV": -4.16, "dipole_D": 0.27, "spin_in_other_methods": {"LDA": 0, "Hartree–Fock": 4, "MP2": 0, "CCSD(T)": 0}, "next_configuration_eV": 0.24, "starts_tried": 18}, {"distance_Å": 1.5, "screening": 0.000914, "electrons": "36 σ, 38 π, 14 δ, 4 φ", "spin": 4, "S²": 6.03, "highest_filled_level_eV": -4.67, "dipole_D": 0.66, "spin_in_other_methods": {"LDA": 2}, "next_configuration_eV": 0.02, "starts_tried": 20}, {"distance_Å": 1.6, "screening": 0.000468, "electrons": "36 σ, 38 π, 14 δ, 4 φ", "spin": 4, "S²": 6.03, "highest_filled_level_eV": -4.82, "dipole_D": 0.7, "next_configuration_eV": 0.4, "starts_tried": 17}, {"distance_Å": 1.8, "screening": -7.46e-05, "electrons": "36 σ, 38 π, 14 δ, 4 φ", "spin": 4, "S²": 6.03, "highest_filled_level_eV": -4.79, "dipole_D": 0.95, "next_configuration_eV": 0.87, "starts_tried": 17}, {"distance_Å": 2.0, "screening": -0.000321, "electrons": "36 σ, 38 π, 14 δ, 4 φ", "spin": 4, "S²": 6.03, "highest_filled_level_eV": -4.77, "dipole_D": 1.48, "spin_in_other_methods": {"Hartree–Fock": 6}, "next_configuration_eV": 0.45, "starts_tried": 16}]}, "convergence_with_the_basis": [{"distance_Å": 0.4, "r²SCAN_eV": {"double_zeta": 3468.1, "triple_zeta": 3436.7, "quadruple_zeta": 3432.4}, "triple_over_quadruple_in_%": 0.1}, {"distance_Å": 0.8, "r²SCAN_eV": {"double_zeta": 349.7, "triple_zeta": 343.3, "quadruple_zeta": 342.0}, "triple_over_quadruple_in_%": 0.4}, {"distance_Å": 1.3, "r²SCAN_eV": {"double_zeta": 33.57, "triple_zeta": 32.39, "quadruple_zeta": 32.13}, "triple_over_quadruple_in_%": 0.8}, {"distance_Å": 1.6, "r²SCAN_eV": {"double_zeta": 5.676, "triple_zeta": 5.37, "quadruple_zeta": 5.309}, "triple_over_quadruple_in_%": 1.1}], "against_VASP": {"about": "How close VASP's PAW files can come. These are other runs than those above: r²SCAN without spin and with Fermi smearing of 0.3 eV, for the pair and its atoms, so that both codes treat spin and occupations alike. The values are free energies. VASP had its PBE-made files, a cubic box of 11 Å and the stated cutoff. Its error is against PySCF with all electrons, and includes those of its frozen cores, its overlapping spheres, its cutoff and its box, and that of PySCF's basis. The box's reached 3.5% in tests with Cs, at 3 eV. VASP's error is given as a percentage only where the all-electron repulsion is over 3 eV. A null is a run that didn't converge or finish, as VASP's may not where its spheres overlap far.", "values": [{"distance_Å": 0.9, "all_electrons_eV": 207.7, "VASP_eV": {"Cl and Re at 400 eV": 128.8, "Cl and Re_pv at 400 eV": 168.8, "Cl_h and Re_sv_GW at 900 eV": null}, "error_in_%": {"Cl and Re at 400 eV": -38.0, "Cl and Re_pv at 400 eV": -18.7}}, {"distance_Å": 1.0, "all_electrons_eV": 128.5, "VASP_eV": {"Cl and Re at 400 eV": 92.59, "Cl and Re_pv at 400 eV": 113.9, "Cl_h and Re_sv_GW at 900 eV": 117.8}, "error_in_%": {"Cl and Re at 400 eV": -28.0, "Cl and Re_pv at 400 eV": -11.4, "Cl_h and Re_sv_GW at 900 eV": -8.3}}, {"distance_Å": 1.1, "all_electrons_eV": 79.85, "VASP_eV": {"Cl and Re at 400 eV": 66.49, "Cl and Re_pv at 400 eV": 76.88, "Cl_h and Re_sv_GW at 900 eV": 76.57}, "error_in_%": {"Cl and Re at 400 eV": -16.7, "Cl and Re_pv at 400 eV": -3.7, "Cl_h and Re_sv_GW at 900 eV": -4.1}}, {"distance_Å": 1.2, "all_electrons_eV": 48.92, "VASP_eV": {"Cl and Re at 400 eV": 46.32, "Cl and Re_pv at 400 eV": 50.52, "Cl_h and Re_sv_GW at 900 eV": 48.06}, "error_in_%": {"Cl and Re at 400 eV": -5.3, "Cl and Re_pv at 400 eV": 3.3, "Cl_h and Re_sv_GW at 900 eV": -1.8}}, {"distance_Å": 1.3, "all_electrons_eV": 29.26, "VASP_eV": {"Cl and Re at 400 eV": 30.39, "Cl and Re_pv at 400 eV": 31.52, "Cl_h and Re_sv_GW at 900 eV": 29.1}, "error_in_%": {"Cl and Re at 400 eV": 3.9, "Cl and Re_pv at 400 eV": 7.7, "Cl_h and Re_sv_GW at 900 eV": -0.5}}, {"distance_Å": 1.4, "all_electrons_eV": 16.54, "VASP_eV": {"Cl and Re at 400 eV": 18.28, "Cl and Re_pv at 400 eV": 18.22, "Cl_h and Re_sv_GW at 900 eV": 16.54}, "error_in_%": {"Cl and Re at 400 eV": 10.5, "Cl and Re_pv at 400 eV": 10.2, "Cl_h and Re_sv_GW at 900 eV": 0.0}}, {"distance_Å": 1.5, "all_electrons_eV": 8.266, "VASP_eV": {"Cl and Re at 400 eV": 9.564, "Cl and Re_pv at 400 eV": 9.243, "Cl_h and Re_sv_GW at 900 eV": 8.274}, "error_in_%": {"Cl and Re at 400 eV": 15.7, "Cl and Re_pv at 400 eV": 11.8, "Cl_h and Re_sv_GW at 900 eV": 0.1}}, {"distance_Å": 1.6, "all_electrons_eV": 2.91, "VASP_eV": {"Cl and Re at 400 eV": 3.684, "Cl and Re_pv at 400 eV": 3.405, "Cl_h and Re_sv_GW at 900 eV": 2.906}}, {"distance_Å": 1.8, "all_electrons_eV": -2.57, "VASP_eV": {"Cl and Re at 400 eV": -2.343, "Cl and Re_pv at 400 eV": -2.45, "Cl_h and Re_sv_GW at 900 eV": -2.582}}, {"distance_Å": 2.0, "all_electrons_eV": -4.373, "VASP_eV": {"Cl and Re at 400 eV": -4.297, "Cl and Re_pv at 400 eV": -4.328, "Cl_h and Re_sv_GW at 900 eV": -4.38}}, {"distance_Å": 2.2, "all_electrons_eV": -4.563, "VASP_eV": {"Cl and Re at 400 eV": -4.527, "Cl and Re_pv at 400 eV": -4.534, "Cl_h and Re_sv_GW at 900 eV": -4.562}}]}, "notes_on_the_results": {"doubts": ["At 2 Å a coupled-cluster amplitude is over 0.25, so one determinant describes the pair poorly, and MP2 and CCSD(T) are less sure there."]}, "run_times": ["a free atom's levels in PySCF, in r²SCAN and then Hartree–Fock, to choose its frozen core, 2 runs (1 atoms): 2 to 19 s each on 16 vCPUs (AMD EPYC).", "all-electron runs of a free atom in PySCF: a search of its configurations in r²SCAN, and then LDA, PBE0, ωB97M-V, Hartree–Fock, MP2 and CCSD(T), 2 runs (1 atoms): 6 to 132 s each on 16 vCPUs (AMD EPYC).", "all-electron runs of the pair at each distance in PySCF: a search of its configurations in r²SCAN, and then LDA, PBE0, ωB97M-V, Hartree–Fock, MP2 and CCSD(T) (2 atoms): 4,962 s on 32 vCPUs (AMD EPYC).", "a search of the pair's configurations, in all-electron Hartree–Fock in PySCF (2 atoms): 2,933 s on 16 vCPUs (Intel Xeon).", "all-electron runs of a free atom in PySCF, from each high-spin filling of its s and d orbitals: r²SCAN, LDA, PBE0, ωB97M-V, Hartree–Fock, MP2 and CCSD(T) (1 atoms): 314 s on 16 vCPUs (Intel Xeon).", "all-electron r²SCAN single points without spin in PySCF, of the pair and its atoms (2 atoms): 183 s on 16 vCPUs (AMD EPYC)."]}